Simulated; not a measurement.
{"formula": "SmBO3", "space_group": "P-1", "property": "point defect", "of": {"defect": "Mg on Sm's site", "site": ["Sm", "2i", 0.0589, 0.3455, 0.271]}, "method": {"name": "r²SCAN supercell at one k-point, searched from several starting structures in PBEsol, corrected for its size, and set against HSE06's band edges", "program": "VASP 6.6.1, with our DFT code for the band edges and the permittivity, and pydefect 0.10.1 for the correction", "known_error": "Twenty-four acceptors' levels were 0.26 eV from measured ones on average, and mostly too deep, and localised holes were up to 0.8 eV too deep; formation energies were 0.5 eV off for Schottky and Frenkel pairs, nearly all in halides, and a like calculation of neutral oxygen vacancies was 0.8 eV off."}, "notes": ["Charges from +1 to −1 were calculated, in a supercell of 100 atoms whose images lie 10.3 Å apart. There, at one mean-value k-point, away from Γ, VASP relaxed nine defect structures with PBEsol, and then, with r²SCAN, the best at each charge that the defect held. A relaxation stops, often at its first step in the second functional, once it is predicted to gain under 4 meV more in the first or 8 meV in the second, and that gain is counted. One that runs out of steps may have up to 50 meV left. The size correction (after Kumagai and Oba) uses a static permittivity of 9.7 to 14.3 by axis. Of two sites it is on the one that is lowest at a charge of −1, by 0.05 eV in PBEsol. Its other charges were started only there, and on another site its levels may differ.", "Aligned by the mean electrostatic potential, HSE06's valence-band top lies 0.81 eV below r²SCAN's, and its conduction-band bottom 0.34 eV above r²SCAN's, whose gap is 5.82 eV with the supercell's settings. The 4f electrons of Sm are held in the core, so any band edge, level or trapping that they would bring is left out. Unless it is said below, a deep level stays put while those edges move, so its depth changes by that edge's shift.", "The remaining notes are on the crystal's structure and ground state.", "A measured crystal that otherwise matches it is reported with a distortion to a lower symmetry, which the calculated one lacks.", "A real form can lie above another if it is made at high pressure or temperature. DFT can also misrank two forms, as r²SCAN puts rutile above anatase, and hcp Co above bcc.", "Sm is calculated as trivalent, with its 4f electrons held in the core, so their moment and levels are left out. Its PAW file is pslibrary's, regenerated with an added f projector that was set by agreement with VASP.", "Sm's empty 4f level may really lie below the conduction band, and narrow the gap.", "The gap in r²SCAN is usually too narrow, unless a real 4f level lies inside it."], "caution": "Some of these results are doubtful; see the notes after them.", "values": {"host_band_gap_eV": 6.97, "stable_charges": [0, -1], "further_charges_may_be_stable": true, "transition_levels": [{"charges": "0/-1", "above_valence_band_eV": 1.61, "below_conduction_band_eV": 5.36, "kind": "hole localised at the defect"}], "formation_energy_with_fermi_level_at_valence_band_top_eV": {"0": 1.95, "-1": 3.56}, "formation_energy_with_fermi_level_in_mid_gap_eV": 0.08, "growth_for_these_energies": {"favours_the_defect": "most", "chemical_potentials_from_elements_at_0_K_eV": {"Mg": -4.97, "Sm": -8.23}, "in_equilibrium_with": ["O₂ gas at 1000 K and 1 bar", "solid Mg₂B₂O₅ from the Materials Project"]}, "unpaired_electrons_outside_4f_shells": {"0": 1, "-1": 0}, "capture_of_a_carrier": {"charge_before": 0, "captures": "electron", "zero_phonon_line_eV": 5.36, "relaxation_energy_eV": 1.36, "mean_phonon_energy_meV": 81, "huang_rhys_factor": 16.8, "classical_barrier_to_nonradiative_capture_eV": 2.93, "emission_peak_if_radiative_eV": 3.99, "emission_width_at_300_K_eV": 0.82}}, "structure": {"cell": {"a": 6.234, "b": 6.487, "c": 6.492, "alpha": 93.09, "beta": 107.91, "gamma": 107.44}, "sites": [["Sm", "2i", 0.0589, 0.3455, 0.271], ["Sm", "2i", 0.4377, 0.2178, 0.8133], ["B", "2i", 0.0228, 0.7861, 0.2405], ["B", "2i", 0.4905, 0.2712, 0.2763], ["O", "2i", 0.0304, 0.0261, 0.7706], ["O", "2i", 0.0891, 0.3636, 0.6464], ["O", "2i", 0.1499, 0.717, 0.1281], ["O", "2i", 0.3752, 0.3845, 0.1279], ["O", "2i", 0.3781, 0.8343, 0.7971], ["O", "2i", 0.4541, 0.2661, 0.4708]], "relaxed_in": "r²SCAN", "starting_structure": "a measured one from the Crystallography Open Database"}, "ground_state": {"method": "r²SCAN", "program": "our DFT code", "energy_above_hull_meV_per_atom": 10, "magnetic_order_without_4f_moments": "none"}, "notes_on_the_results": {"notes": ["At the level (0/−1) the hole is localised on a pair of O that were 2.41 Å apart. Its energy is taken from the orbital that it empties, in the distorted cell with that orbital filled, since r²SCAN would spread it out, and moves with the valence-band top from r²SCAN to HSE06. It isn't known whether the defect can turn positive, since no starting structure put a second hole into the first one's distortion.", "At a charge of −1, it has 5 O at 2.02 to 2.23 Å, where Sm had 8 O at 2.29 to 2.62 Å (of which 3 O are now 2.59 to 3.38 Å away), and lies 0.4 Å off the site. At a charge of 0 the defect has the localised hole. It is shared by two O, which close from 2.41 to 2.23 Å and hold 62% and 25% of its orbital.", "At a charge of 0 the defect can capture an electron from the conduction-band bottom, which frees 5.36 eV. The atoms then move, by 3.6 amu^½ Å in mass-weighted distance, and give 1.36 eV to phonons, so the emission peaks at 3.99 eV. Of that relaxation, 0.40 eV is the correction for the cell's size, mostly for the ions' polarisation beyond it. The motion and its forces are only those within the cell. By the forces that set off that motion, the phonons' mean energy is 81 meV, and so the Huang–Rhys factor is 17. That makes the band 0.78 eV wide at half its height in the cold, and 0.82 eV at 300 K. The two states' parabolas cross 2.9 eV up, which is the classical barrier to capture without light. Any error in HSE06's gap passes into these energies. Stiff modes rule the phonons' mean energy, so the Huang–Rhys factor is a lower bound. The electron is taken from its band's edge, though by this method it first traps itself in this crystal, by 0.92 eV, which would lower the zero-phonon line by as much. In our tests in GaN, this method's emission peaks were 0.15 to 0.9 eV too low.", "By this method a hole also traps itself in the perfect crystal, by 1.06 eV, so no more than the rest of its depth binds it to the defect.", "O₂ is taken as no richer than at 1000 K and 1 bar, and all else is at 0 K. With the Fermi level less than 3.40 eV below the conduction-band bottom its energy is below zero, so it would form until it had pushed the Fermi level back.", "Only the nearest neighbours are listed, so longer bonds may be left out. HSE06 often makes so wide a gap too narrow, by a few tenths of an eV or, in the widest, by over 2 eV, so levels may lie further from one edge or both than is given, and one just inside the true gap may be missed. The edges' error also passes into the formation energies of charged states, and of those with a shallow or localised carrier.", "The remaining notes are on the crystal's structure and ground state.", "The crystal's relaxation began in space group P1 with 20 atoms in the primitive cell, and ended within 0.03 Å of the higher symmetry of space group P-1.", "The crystal lies 10 meV per atom above another structure of this formula, one built by analogy with a form of GdBO₃, in space group C2/c."]}, "run_times": {"this_property": ["Our DFT code, r²SCAN single point (20 atoms, 48 k-points): 20 s on 4 vCPUs (Intel Xeon).", "Our DFT code, HSE06 single point with band energies (20 atoms, 3×3×3 k-mesh, bands at 4 k-points): 2.5 min on 16 vCPUs (Intel Xeon).", "Our DFT code, r²SCAN single point with band energies (20 atoms, 100 k-points, bands at 4 k-points): 6 s on 16 vCPUs (AMD EPYC).", "Our DFT code, r²SCAN DFPT Γ-point phonons, permittivity and Born charges with their ground state (20 atoms, 48 k-points): 15 min on 16 vCPUs (AMD EPYC).", "pydefect, finite-size charge corrections, 21 runs: 2 to 5 s each on 4 vCPUs, summing to 64 s.", "Its runs, timed or not, include those on the perfect crystal, and any on an element, but not those behind its hull of competing phases."]}}